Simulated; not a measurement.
{"title": "CH₃Cl breaking its C–Cl bond, on bare Cu(100)", "sort": "an etchant's dissociation", "process": "chemical etching, by neutral molecules or atoms in a vacuum, with no ions, light or solvent", "equation": "the surface + CH₃Cl(g) → CH₃ (on 2 Cu) + Cl (on 4 Cu)", "notation": "A star marks an atom that is bound to the rest of the solid, a dot a dangling bond, and (g) one molecule or atom in the gas.", "surface": "bare Cu(100).", "molecules": ["CH₃Cl, chloromethane"], "series": [{"series": "A molecule breaks one of its bonds on a bare surface (the surface: bare Cu(100))", "what_changes": "the etchant", "here": "CH₃Cl"}, {"series": "A molecule breaks one of its bonds on a bare surface (the etchant: CH₃Cl)", "what_changes": "the surface and its site", "here": "bare Cu(100)"}], "method": {"slab": "The slab was cut from the bulk crystal, with 4 atomic layers. The lowest 2 are held at the bulk's places. For this record DFT relaxed all but the 32 held atoms of the slab's 64 (Cu₆₄), in a periodic cell of 10.07 by 10.07 Å at 90° (1.01 nm²) that is 22.5 Å high.", "dft": "Plane-wave PAW DFT, with a cutoff of 510 eV (around which the plane waves fade out), a 4×4 mesh of k-points shifted from Γ by 0.5 and 0.5 of a step, Gaussian smearing of 0.2 eV and a dipole correction. Each gas is one molecule in a box, at the same cutoff. Structures were converged on r²SCAN+rVV10's own forces, to 0.03 eV/Å unless a doubt says otherwise, by our optimiser, in which a learned potential only chooses the next point. Each energy is then a single point with a search for lower electronic states, magnetic ones included. The values in rev-vdW-DF2 and RPBE are such single points on r²SCAN+rVV10's structures, and not those methods' own minima or saddles. RPBE has no dispersion term, so can put a state that dispersion binds, as it does a large adsorbed molecule, far too high.", "search": "Paths were searched with the potential PET-MAD (PET-MAD-S 1.6, learned from r²SCAN without spin), with D3(BJ) added. From 3 choices of reacting atoms it relaxed 112 poses with the bonds half made, tried to climb from 19 of them to saddles, and drove the bonds from 10 other starts, and found 28 paths, repeats included. The choices were of these sorts: with only Cl drawn to Cu; with Cl drawn to Cu and C to Cu. 6 of the lowest paths were then tried in DFT. The record gives one that runs downhill from the gas if there is one, and otherwise the lowest, preferring those without side reactions. Each saddle has a negative curvature in DFT, and was followed down on both sides. A lower path, or another reaction altogether, may exist. Any barrier between the gas and the path's start wasn't searched for in DFT. Beside those counts, a second search from 40 new starts, with another learned potential, offered DFT two further paths. The lowest product was sought from poses of the whole gas, and then by 402 relaxations in another learned potential, with the fragments set down at random sites or as in like cases' products. DFT relaxed 4 of the forms that those searches gave. The times that are listed leave out those searches' runs on the potentials.", "zero_point_terms": "They are harmonic, from the vibrations of 6 atoms at and around the reacting bonds, with all the others held.", "warnings": "The optimiser's points go through the program's interface for dynamics, which can warn of a trajectory's energy whenever the search jumps to an unrelated structure. A real change of electronic state at a given structure shows against its single point, and is then listed as a doubt."}, "known_errors": ["This sort of step hasn't been checked against measurements. Where 17 saddles from the same search were set against experiments, mostly for small molecules on silicon and metals, r²SCAN+rVV10's energy from the gas was off by 0.38 eV on average (70% of their mean size), and too low in 16. In a related check of 14 measured bonds of H, O, Cl and I atoms to metals, r²SCAN+rVV10 overbound by a mean 12% (28% in the four with a halogen), where RPBE erred by 5%.", "In a random 44 steps with a whole barrier, a harder search from another seed moved that by a mean 0.04 eV (3%), and lowered no highest saddle by over 0.05 eV, but in two it found only a barrier 0.3 or 0.5 eV (5 or 48%) higher. Of eight with a partial or stray path, it lowered one by 1.05 eV (75% of those barriers' mean). Of 11 with no barrier, it gave a saddle in one. ", "Energies are electronic ones, extrapolated to no smearing, with no zero-point, thermal or entropy terms and no spin–orbit coupling. They hold for this slab and coverage, and the slab's size wasn't varied for this case."], "reacting_bonds": {"mechanism_searched": "One C–Cl bond parts. The halves were drawn towards open atoms of the surface, but are free to end anywhere, or to part further.", "site_and_mechanism": "with only Cl drawn to Cu", "bonds_to_break": ["Cl69–C65"], "pairs_that_the_search_drew_together": ["Cu49–Cl69"]}, "outcome": "One saddle was found on the path.", "values": [{"quantity": "barrier", "definition": "The energy of the saddle less that of the path's start.", "eV": {"r²SCAN+rVV10": 0.61, "rev-vdW-DF2": 0.65, "RPBE": 0.71}, "agreement": "The slab's 2 methods with dispersion span 0.04 eV, or 7% of r²SCAN+rVV10's value.", "zero_point_term_to_add_eV": {"r²SCAN+rVV10": -0.11}}, {"quantity": "saddle's energy from the gas", "definition": "The energy of the saddle less that of the reactants apart. It's negative where the saddle lies below the gas's level.", "eV": {"r²SCAN+rVV10": 0.09, "rev-vdW-DF2": 0.29, "RPBE": 0.91}, "agreement": "The slab's 2 methods with dispersion agree on the sign, and span 0.20 eV. RPBE, without dispersion, has the same sign as r²SCAN+rVV10.", "zero_point_term_to_add_eV": {"r²SCAN+rVV10": -0.08}}, {"quantity": "reverse barrier", "definition": "The energy of the saddle less that of the path's end.", "eV": {"r²SCAN+rVV10": 2.0, "rev-vdW-DF2": 1.66, "RPBE": 1.43}, "agreement": "The slab's 2 methods with dispersion span 0.34 eV, or 17% of r²SCAN+rVV10's value.", "zero_point_term_to_add_eV": {"r²SCAN+rVV10": -0.01}}, {"quantity": "largest rise", "definition": "Each method's own largest rise from one state to a later one, between the reactants and the products, among the states that it calculated. In r²SCAN+rVV10 it's from the path's start to the saddle.", "eV": {"r²SCAN+rVV10": 0.61, "rev-vdW-DF2": 0.65, "RPBE": 0.91}, "agreement": "The slab's 2 methods with dispersion span 0.04 eV, or 7% of r²SCAN+rVV10's value.", "zero_point_term_to_add_eV": {"r²SCAN+rVV10": -0.11}}, {"quantity": "adsorption energy", "definition": "The energy of the path's start less that of the reactants apart. It's negative where the gas binds, before it reacts. Only places near the reacting sites were searched.", "eV": {"r²SCAN+rVV10": -0.52, "rev-vdW-DF2": -0.36, "RPBE": 0.19}, "agreement": "The slab's 2 methods with dispersion agree on the sign, and span 0.16 eV, or 31% of r²SCAN+rVV10's value. RPBE, without dispersion, has the opposite sign to r²SCAN+rVV10.", "zero_point_term_to_add_eV": {"r²SCAN+rVV10": 0.02}}, {"quantity": "reaction energy", "definition": "The energy of the path's end less that of the reactants apart. It's negative where the step releases energy. The product is the minimum in which this path ends, and may not be the lowest.", "eV": {"r²SCAN+rVV10": -1.91, "rev-vdW-DF2": -1.36, "RPBE": -0.53}, "agreement": "The slab's 2 methods with dispersion agree on the sign, and span 0.55 eV, or 29% of r²SCAN+rVV10's value. RPBE, without dispersion, has the same sign as r²SCAN+rVV10.", "zero_point_term_to_add_eV": {"r²SCAN+rVV10": -0.07}}], "rate_constants": {"about": "log₁₀ of rates in s⁻¹ over one saddle at one site, by harmonic transition-state theory. Each takes its method's energies, and r²SCAN+rVV10's quantum vibrations of the atoms that the zero-point terms cover, with those under 50 cm⁻¹ raised to that. The spread is that of the methods with dispersion. It isn't the whole error, since tunnelling, other paths, anharmonic motion and the other atoms' entropy are left out. None is given where a barrier is too low for the theory, or from a molecule that the method binds by under 3kT. They haven't been checked against measurements, and aren't rates of growth or etching.", "tables": [{"of": "From the gas over the saddle. It's for a free site and an ideal gas at 1 Torr, and holds while adsorbed molecules mostly desorb again. None is given where they would mostly fill the site.", "rates": [{"celsius": 25, "log10_per_second": {"r²SCAN+rVV10": 2.3, "rev-vdW-DF2": -1.1, "RPBE": -11.5}, "spread_in_decades": 3.4}, {"celsius": 250, "log10_per_second": {"r²SCAN+rVV10": 2.9, "rev-vdW-DF2": 1.0, "RPBE": -4.9}, "spread_in_decades": 1.9}, {"celsius": 600, "log10_per_second": {"r²SCAN+rVV10": 3.5, "rev-vdW-DF2": 2.4, "RPBE": -1.2}, "spread_in_decades": 1.1}]}, {"of": "From the path's start over the saddle. The molecule can desorb instead, so this doesn't rank gases by how readily they react.", "rates": [{"celsius": 25, "log10_per_second": {"r²SCAN+rVV10": 4.3, "rev-vdW-DF2": 3.6, "RPBE": null}, "spread_in_decades": 0.7}, {"celsius": 250, "log10_per_second": {"r²SCAN+rVV10": 8.3, "rev-vdW-DF2": 7.8, "RPBE": null}, "spread_in_decades": 0.5}, {"celsius": 600, "log10_per_second": {"r²SCAN+rVV10": 10.5, "rev-vdW-DF2": 10.2, "RPBE": null}, "spread_in_decades": 0.3}]}, {"of": "Backwards from the path's end over the saddle.", "rates": [{"celsius": 25, "log10_per_second": {"r²SCAN+rVV10": -20.2, "rev-vdW-DF2": -14.3, "RPBE": -10.5}, "spread_in_decades": 5.9}, {"celsius": 250, "log10_per_second": {"r²SCAN+rVV10": -5.4, "rev-vdW-DF2": -2.1, "RPBE": 0.1}, "spread_in_decades": 3.3}, {"celsius": 600, "log10_per_second": {"r²SCAN+rVV10": 2.4, "rev-vdW-DF2": 4.4, "RPBE": 5.7}, "spread_in_decades": 2.0}]}]}, "notes": ["A separate search over sites and conformers found no product of this equation alone that lies more than 0.05 eV below this path's."], "states": {"about": "All of these are r²SCAN+rVV10's, unless a key names another method. An atom's number is its place in the cell, and a bonded neighbour is any atom within about 1.3 times the sum of the covalent radii, which at a saddle can be a mere contact. Energies count from the surface before the step, with any arriving gas far away. An imaginary wavenumber is from DFT's curvature along a direction that the optimiser's model gave, so its size is a lower limit. Stiff vibrations are the harmonic ones above 1300 cm⁻¹, of the atoms around the reacting bonds alone. Atoms' moments are Hirshfeld's. Where a molecule has no bound empty level, its LUMO is a state of its box. A d band's centre is taken from 10 eV below the Fermi level to 5 eV above. The dipole is the whole cell's, and is positive where its positive end is on top.", "in_order": [{"state": "the surface before the step", "is": "a minimum", "bonded_neighbours_Å": {"Cu49": "8 Cu at 2.49 to 2.52"}, "bader_charges_e": {"Cu49": -0.02}, "work_function_eV": 4.66, "d_band_centres_from_the_fermi_level_eV": {"Cu49": -2.52}, "dipole_e_Å": 0.01}, {"state": "the arriving gas", "is": "a molecule of CH₃Cl", "lengths_Å": {"Cl69–C65": 1.78}, "stiff_vibrations_per_cm": [1375, 1478, 1480, 3066, 3168, 3169], "bonded_neighbours_Å": {"C65": "H68 1.09, H67 1.09, H66 1.09, Cl69 1.78", "Cl69": "C65 1.78"}, "bader_charges_e": {"C65": 0.17, "Cl69": -0.3}, "homo_lumo_gap_eV": {"r²SCAN+rVV10": 7.02}}, {"state": "the path's start", "is": "a minimum", "energy_eV": -0.52, "lengths_Å": {"Cl69–C65": 1.8, "Cu49–Cl69": 2.45}, "stiff_vibrations_per_cm": [1357, 1456, 1458, 3040, 3144, 3169], "bonded_neighbours_Å": {"Cu49": "Cl69 2.45, 8 Cu at 2.53 to 2.55", "C65": "H67 1.09, H68 1.09, H66 1.09, Cl69 1.80", "Cl69": "C65 1.80, Cu49 2.45"}, "bader_charges_e": {"Cu49": 0.11, "C65": 0.12, "Cl69": -0.3, "sum over the atoms from the gas": 0.01}, "work_function_eV": 3.97, "dipole_e_Å": 0.39}, {"state": "the saddle", "is": "a saddle", "energy_eV": 0.09, "lengths_Å": {"Cl69–C65": 2.29, "Cu49–Cl69": 2.39}, "imaginary_wavenumber_per_cm": 396, "stiff_vibrations_per_cm": [1411, 1415, 3097, 3263, 3273], "bonded_neighbours_Å": {"Cu49": "Cl69 2.39, 8 Cu at 2.47 to 2.61", "C65": "H67 1.08, H68 1.08, H66 1.08", "Cl69": "Cu53 2.37, Cu49 2.39"}, "bader_charges_e": {"Cu49": 0.13, "C65": -0.03, "Cl69": -0.47, "sum over the atoms from the gas": -0.32}, "moments_muB": {"cell": 0.59, "Cu49": 0.0, "C65": 0.4, "Cl69": 0.03}, "work_function_eV": 4.17, "dipole_e_Å": 0.28, "other_bonds_since_the_reactants": "Cu53–Cl69 formed"}, {"state": "the path's end", "is": "a minimum", "energy_eV": -1.91, "lengths_Å": {"Cl69–C65": 3.76, "Cu49–Cl69": 2.42}, "stiff_vibrations_per_cm": [1377, 1426, 2869, 3029, 3088], "bonded_neighbours_Å": {"Cu49": "Cl69 2.42, 8 Cu at 2.45 to 2.60", "C65": "H66 1.09, H67 1.09, H68 1.11, Cu56 2.06, Cu52 2.16", "Cl69": "Cu49 2.42, Cu53 2.43, Cu50 2.49, Cu54 2.50"}, "bader_charges_e": {"Cu49": 0.14, "C65": -0.37, "Cl69": -0.58, "sum over the atoms from the gas": -0.91}, "work_function_eV": 4.54, "dipole_e_Å": 0.06, "other_bonds_since_the_reactants": "Cu50–Cl69, Cu52–C65, Cu53–Cl69, Cu54–Cl69 and Cu56–C65 formed"}]}, "structures": {"about": "Positions in Å of the reacting groups and the atoms that hold them, with the vacuum along +z. The minima and saddles are r²SCAN+rVV10's. The slab is periodic in its plane, so two bonded atoms may be printed a cell apart.", "the path's start": "Cu49 5.03 5.03 11.41; Cu50 5.03 7.58 11.30; Cu52 5.04 2.49 11.29; Cu53 7.58 5.03 11.31; Cu54 7.55 7.56 11.31; Cu56 7.55 2.51 11.31; C65 4.80 3.51 14.49; H66 5.54 2.84 14.06; H67 4.87 3.56 15.57; H68 3.80 3.23 14.16; Cl69 5.14 5.16 13.85", "the saddle": "Cu49 4.99 5.02 11.36; Cu50 5.02 7.59 11.32; Cu52 5.03 2.50 11.30; Cu53 7.60 5.01 11.37; Cu54 7.56 7.58 11.33; Cu56 7.55 2.49 11.30; C65 6.15 4.36 14.90; H66 6.85 3.62 14.54; H67 6.46 4.99 15.72; H68 5.10 4.13 14.82; Cl69 6.31 5.85 13.17", "the path's end": "Cu49 4.99 5.04 11.35; Cu50 5.00 7.58 11.35; Cu52 5.07 2.50 11.41; Cu53 7.59 5.04 11.35; Cu54 7.58 7.58 11.35; Cu56 7.52 2.50 11.42; C65 6.38 2.49 13.13; H66 6.74 1.58 13.61; H67 6.84 3.36 13.60; H68 5.31 2.56 13.40; Cl69 6.28 6.25 13.01"}, "run_times": ["search for the step's paths with the learned potential PET-MAD and D3(BJ) (69 atoms): 630 s on 16 vCPUs (Intel Xeon).", "starts for a second search with the learned potential PET-MAD and D3(BJ) (69 atoms): 178 s on 8 vCPUs (AMD EPYC).", "searches for saddles and their ends with a learned potential, and not DFT (69 atoms): 30 s on one shared H100.", "single points on a second search's paths with the learned potential PET-MAD and D3(BJ) (69 atoms): 45 s on 4 vCPUs (Intel Xeon).", "r²SCAN+rVV10 relaxation, with the learned potential PET-MAD choosing the steps, 7 runs (64 to 69 atoms): 102 to 326 s each on 16 vCPUs (AMD EPYC, AMD EPYC 9755, Intel Xeon 6975P-C).", "r²SCAN+rVV10 single point, with a search for lower electronic states, 10 runs (64 to 69 atoms): 485 to 2,585 s each on 16 vCPUs (AMD EPYC, AMD EPYC 9755, Intel Xeon, Intel Xeon 6975P-C).", "r²SCAN+rVV10 relaxation of a molecule in the DFT code, with the learned potential PET-MAD choosing the steps (5 atoms): 14 s on 8 vCPUs (AMD EPYC).", "r²SCAN+rVV10 single point of a molecule in the DFT code, with a search for lower electronic states (5 atoms): 18 s on 8 vCPUs (AMD EPYC).", "r²SCAN+rVV10 search for saddles and their ends in the DFT code, with the learned potential PET-MAD choosing the steps (69 atoms): 5,847 s on 16 vCPUs (Intel Xeon).", "r²SCAN+rVV10 search for saddles and their ends in the DFT code, with the learned potential PET-MAD choosing the steps (69 atoms): 36,565 s on 32 vCPUs (Intel Xeon).", "r²SCAN+rVV10 single point, with a search for lower electronic states, 3 runs (69 atoms): 235 to 626 s each on 32 vCPUs (AMD EPYC, Intel Xeon).", "rev-vdW-DF2 single point of a molecule in the DFT code, with a search for lower electronic states (5 atoms): 15 s on 8 vCPUs (AMD EPYC).", "RPBE single point of a molecule in the DFT code, with a search for lower electronic states (5 atoms): 9 s on 8 vCPUs (AMD EPYC).", "rev-vdW-DF2 single point, with a search for lower electronic states (64 atoms): 392 s on 16 vCPUs (AMD EPYC).", "RPBE single point, with a search for lower electronic states (64 atoms): 506 s on 16 vCPUs (Intel Xeon).", "rev-vdW-DF2 single points on 3 structures in the DFT code, with a search for lower electronic states (69 atoms): 1,261 s on 32 vCPUs (AMD EPYC).", "RPBE single points on 3 structures in the DFT code, with a search for lower electronic states (69 atoms): 739 s on 32 vCPUs (Intel Xeon).", "r²SCAN+rVV10 force constants by finite differences in the DFT code, 3 runs (64 to 69 atoms): 243 to 2,116 s each on 16 vCPUs (AMD EPYC, Intel Xeon).", "r²SCAN+rVV10 force constants by finite differences in the DFT code (5 atoms): 63 s on 8 vCPUs (AMD EPYC).", "r²SCAN+rVV10 force constants by finite differences in the DFT code (69 atoms): 2,698 s on 32 vCPUs (Intel Xeon)."]}